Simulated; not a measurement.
{"formula": "CeCdAsN", "space_group": "P4/nmm", "property": "refractive index and optical absorption", "method": {"name": "r²SCAN by independent particles, moved to HSE06's gap, without excitons, local fields, phonons or spin–orbit coupling", "program": "dft", "known_error": "In our tests on 54 crystals with direct gaps over 1.2 eV, it missed the refractive index measured below the gap by 3% on average, while Abbe numbers were about a quarter too high, and absorption near the edge was often only half the measured."}, "notes": ["The onsets share the error of HSE06's gap. In our three tests on gaps that end in an empty f level, HSE06 without spin–orbit coupling lay 0 to 1.1 eV above the measured optical gap."], "caution": "Some of these results are doubtful; see the notes after them.", "values": {"refractive_index_at_long_wavelengths": 4.14, "electronic_permittivity": 17.1, "refractive_index_at_589_nm": 4.63, "refractive_index_at_589_nm_by_polarisation": {"across c": 4.3, "along c": 5.23}, "birefringence_at_long_wavelengths": 0.037, "birefringence_at_589_nm": 0.934, "abbe_number": null, "onset_of_direct_absorption_at_1_per_μm_eV": 0.88, "onset_above_band_gap_eV": 0.06, "onset_of_direct_absorption_at_10_per_μm_eV": 1.2, "direct_absorption_at_589_nm_per_μm": 39, "efficiency_of_an_ideal_solar_cell_0.5_μm_thick_by_direct_absorption_percent": 25.5}, "structure": {"origin_choice": 2, "cell": {"a": 4.122, "c": 9.219}, "sites": [["Ce", "2c", 0.25, 0.25, 0.3853], ["Cd", "2a", 0.75, 0.25, 0], ["As", "2c", 0.25, 0.25, 0.8017], ["N", "2b", 0.75, 0.25, 0.5]], "relaxed_in": "r²SCAN", "starting_structure": "a calculated one, made by putting other elements into a structure from the Materials Project or the Crystallography Open Database and relaxing it with the learned potential PET-OMat"}, "ground_state": {"method": "r²SCAN", "program": "dft", "energy_above_hull_meV_per_atom": 0, "magnetic_order": "none"}, "notes_on_the_results": {"notes": ["Every transition is moved up by 0.50 eV, which makes the least direct gap 0.82 eV, as in HSE06. That is also its band gap.", "The transition across r²SCAN's least direct gap, at Γ, is weak: its Kane energy 2|p|²/m is 0.15 eV, as a mean over polarisations (0.22 across c and 0.00 along c). That is summed over the 2 transitions within about 0.03 eV of the lowest. The first transition at that point whose mean Kane energy is 1 eV or more lies 1.43 eV higher.", "Some polarisation reaches 1 per μm at 0.85 eV, and at 1.09 eV all of them do, a spread of 0.24 eV. By axis, it is first reached at 0.85 eV across c and 1.09 eV along c.", "Up to 8 eV, the mean ε₂, smoothed by 0.1 eV, has peaks of 22 at 2.4 eV and 17 at 4.6 eV.", "Light of 589 nm lies above the direct gap, so the index there is the real part of a complex one, which we haven't tested and which can change fast with the wavelength. The mean index doesn't rise from 656 nm to 486, where it is 4.36 and 3.36, so it has no Abbe number.", "Sunlight (AM1.5G) offers 53.4 mA/cm² above the band gap of 0.82 eV, of which a film 500 nm thick on a mirror, with no reflection at its front, absorbs 52.1. With only the radiative loss of a perfect absorber with that gap, a film's efficiency would be 25.5%. That is as uncertain as the absorption near the edge.", "The shift exceeds the gap that it corrects, so the strength of the absorption near the edge is uncertain. r²SCAN misplaces the f levels of Ce, so the transitions from or to them are unreliable.", "Spin–orbit coupling, which is left out, narrows the least direct gap by 0.18 eV, and may move the onsets by as much.", "The remaining notes are on the crystal's structure and ground state.", "In r²SCAN, a gap as narrow as this crystal's is often half the real one, or less."]}, "run_times": {"this_property": ["HSE06 single point with band energies (8 atoms, 147 k-points, bands at 7 k-points): 1.9 min on 16 vCPUs (AMD EPYC).", "HSE06 single point (8 atoms, 147 k-points): 19 s on 16 vCPUs (AMD EPYC).", "r²SCAN single point with independent-particle optics (8 atoms, 196 k-points, 98-point k-mesh for the optics, 107 bands, k·p interpolation between the k-points): 49 s on 4 vCPUs (AMD EPYC).", "r²SCAN single point with independent-particle optics (8 atoms, 196 k-points, 1 k-point for the optics, 35 empty bands): 12 s on 4 vCPUs (AMD EPYC).", "Together these used 40 vCPU-minutes."]}}